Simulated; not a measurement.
{"series": "Wet etching by H₂O₂, as an oxidant, with 3 further water molecules: Si(SiH₃)–SiH₃, with H or F on the centre", "what_changes": "the number of F groups on the centre", "about": "These values are gathered from the members' own records, and the series may have further members that aren't given here. A pair of members is compared in the methods that have both. The methods disagree on it if two put it in opposite orders, each by more than any stated margin, and it's otherwise too close to tell if one is within that margin. Signs are counted likewise. A percentage is null where the mean size is within the margin. Agreement between methods doesn't show that they're right.", "quantities": [{"quantity": "the free-energy barrier at 25 °C, in kJ/mol, as the largest rise from the separate reactants, their complex or an intermediate", "methods_and_checks": ["Each cluster is a free molecule, whose name gives the bond that breaks after a dash, or as atoms 1 and 2 of its SMILES, and one step's rate isn't a film's etch rate. The functionals' values are def2-TZVPD single points by PySCF 2.15.1, in SMD water unless another continuum is named, on B3LYP-D4's structures, which a learned potential proposed, and with B3LYP-D4's vibrations. Any CCSD(T) is Psi4 1.11's DLPNO, with MP2's correction to the basis limit and ωB97M-V's solvation. The separate reactants are the cluster alone, and the etchant with its waters, each at 1 mol/L but for water, which is pure. Every method's barrier is along the path whose top is the lowest found by ωB97M-V, though it may start from a minimum beside that path, and every method's highest free energy is on that same path, which needn't be the lowest by the other methods. These calculations missed their check against measurements. ωB97M-V's barriers are 13 kJ/mol (17%) off on average for molecules in water, and order 49 of 53 clearly different pairs rightly, but its differences are about as far off as the measured ones are large. Against films' etch rates it's 27 kJ/mol (30%) off for Si, Ge and their compounds, and 44 (54%) too low for metals' oxides. It orders only 24 of 35 clear pairs of films rightly, and wrongly makes nitride faster than silica in dilute HF, and Ge slower than Si in H₂O₂.", "In our oxidations by peroxides, ωB97M-V is on average 14 kJ/mol (about 12% of the barrier) above CCSD(T) at 100 highest saddles whose O–O is over 1.7 Å, by up to 49, but on average level with it at 292 shorter ones. So a barrier with a long O–O is probably too high, and its choice between two mechanisms with unlike O–O lengths is unreliable.", "The products' complex is the lowest oxidised form that was found, which may lie further steps beyond the last saddle."], "members": [{"member": "SiH₂(SiH₃)–SiH₃", "note": "Oxidation in several steps.", "ωB97M-V": 134.6, "PBE0-D3(BJ)": 119.3, "r²SCAN-D4": 95.1, "LC-ωPBE-D3(BJ)": 153.9, "CCSD(T)": 140.4, "ωB97M-V in C-PCM": 144.3}, {"member": "SiH(SiH₃)F–SiH₃", "note": "Oxidation in several steps.", "ωB97M-V": 73.7, "PBE0-D3(BJ)": 63.1, "r²SCAN-D4": 37.3, "LC-ωPBE-D3(BJ)": 88.3, "CCSD(T)": 80.2, "ωB97M-V in C-PCM": 83.8}, {"member": "Si(SiH₃)F₂–SiH₃", "note": "Oxidation in several steps.", "ωB97M-V": 64.1, "PBE0-D3(BJ)": 53.1, "r²SCAN-D4": 26.1, "LC-ωPBE-D3(BJ)": 79.6, "CCSD(T)": 70.3, "ωB97M-V in C-PCM": 75.2}], "agreement": {"margin": 4.0, "all methods": {"on_each_member's_sign": {"agree": 3, "disagree": 0}, "on_each_pair's_order": {"agree": 3, "disagree": 0}}, "PBE0-D3(BJ) against ωB97M-V": {"on_each_member's_sign": {"agree": 3, "disagree": 0}, "on_each_pair's_order": {"agree": 3, "disagree": 0}, "mean_difference": -12.3, "mean_absolute_difference_as_percent_of_the_mean_size": 13.5, "mean_absolute_difference_in_changes_between_members_as_percent_of_their_mean_size": 6.7}, "r²SCAN-D4 against ωB97M-V": {"on_each_member's_sign": {"agree": 3, "disagree": 0}, "on_each_pair's_order": {"agree": 3, "disagree": 0}, "mean_difference": -38.0, "mean_absolute_difference_as_percent_of_the_mean_size": 41.8, "mean_absolute_difference_in_changes_between_members_as_percent_of_their_mean_size": 4.4}, "LC-ωPBE-D3(BJ) against ωB97M-V": {"on_each_member's_sign": {"agree": 3, "disagree": 0}, "on_each_pair's_order": {"agree": 3, "disagree": 0}, "mean_difference": 16.5, "mean_absolute_difference_as_percent_of_the_mean_size": 18.1, "mean_absolute_difference_in_changes_between_members_as_percent_of_their_mean_size": 6.7}, "CCSD(T) against ωB97M-V": {"on_each_member's_sign": {"agree": 3, "disagree": 0}, "on_each_pair's_order": {"agree": 3, "disagree": 0}, "mean_difference": 6.17, "mean_absolute_difference_as_percent_of_the_mean_size": 6.8, "mean_absolute_difference_in_changes_between_members_as_percent_of_their_mean_size": 1.0}, "ωB97M-V in C-PCM against ωB97M-V": {"on_each_member's_sign": {"agree": 3, "disagree": 0}, "on_each_pair's_order": {"agree": 3, "disagree": 0}, "mean_difference": 10.3, "mean_absolute_difference_as_percent_of_the_mean_size": 11.3, "mean_absolute_difference_in_changes_between_members_as_percent_of_their_mean_size": 2.0}}}, {"quantity": "the path's highest free energy above the separate reactants at 25 °C, in kJ/mol", "methods_and_checks": ["Each cluster is a free molecule, whose name gives the bond that breaks after a dash, or as atoms 1 and 2 of its SMILES, and one step's rate isn't a film's etch rate. The functionals' values are def2-TZVPD single points by PySCF 2.15.1, in SMD water unless another continuum is named, on B3LYP-D4's structures, which a learned potential proposed, and with B3LYP-D4's vibrations. Any CCSD(T) is Psi4 1.11's DLPNO, with MP2's correction to the basis limit and ωB97M-V's solvation. The separate reactants are the cluster alone, and the etchant with its waters, each at 1 mol/L but for water, which is pure. Every method's barrier is along the path whose top is the lowest found by ωB97M-V, though it may start from a minimum beside that path, and every method's highest free energy is on that same path, which needn't be the lowest by the other methods. These calculations missed their check against measurements. ωB97M-V's barriers are 13 kJ/mol (17%) off on average for molecules in water, and order 49 of 53 clearly different pairs rightly, but its differences are about as far off as the measured ones are large. Against films' etch rates it's 27 kJ/mol (30%) off for Si, Ge and their compounds, and 44 (54%) too low for metals' oxides. It orders only 24 of 35 clear pairs of films rightly, and wrongly makes nitride faster than silica in dilute HF, and Ge slower than Si in H₂O₂.", "In our oxidations by peroxides, ωB97M-V is on average 14 kJ/mol (about 12% of the barrier) above CCSD(T) at 100 highest saddles whose O–O is over 1.7 Å, by up to 49, but on average level with it at 292 shorter ones. So a barrier with a long O–O is probably too high, and its choice between two mechanisms with unlike O–O lengths is unreliable.", "The products' complex is the lowest oxidised form that was found, which may lie further steps beyond the last saddle."], "members": [{"member": "SiH₂(SiH₃)–SiH₃", "ωB97M-V": 134.6, "PBE0-D3(BJ)": 119.3, "r²SCAN-D4": 95.1, "LC-ωPBE-D3(BJ)": 153.9, "CCSD(T)": 140.4, "ωB97M-V in C-PCM": 144.3}, {"member": "SiH(SiH₃)F–SiH₃", "ωB97M-V": 73.7, "PBE0-D3(BJ)": 63.1, "r²SCAN-D4": 37.3, "LC-ωPBE-D3(BJ)": 88.3, "CCSD(T)": 80.2, "ωB97M-V in C-PCM": 83.8}, {"member": "Si(SiH₃)F₂–SiH₃", "ωB97M-V": 64.1, "PBE0-D3(BJ)": 53.1, "r²SCAN-D4": 26.1, "LC-ωPBE-D3(BJ)": 79.6, "CCSD(T)": 70.3, "ωB97M-V in C-PCM": 75.2}], "agreement": {"margin": 4.0, "all methods": {"on_each_member's_sign": {"agree": 3, "disagree": 0}, "on_each_pair's_order": {"agree": 3, "disagree": 0}}, "PBE0-D3(BJ) against ωB97M-V": {"on_each_member's_sign": {"agree": 3, "disagree": 0}, "on_each_pair's_order": {"agree": 3, "disagree": 0}, "mean_difference": -12.3, "mean_absolute_difference_as_percent_of_the_mean_size": 13.5, "mean_absolute_difference_in_changes_between_members_as_percent_of_their_mean_size": 6.7}, "r²SCAN-D4 against ωB97M-V": {"on_each_member's_sign": {"agree": 3, "disagree": 0}, "on_each_pair's_order": {"agree": 3, "disagree": 0}, "mean_difference": -38.0, "mean_absolute_difference_as_percent_of_the_mean_size": 41.8, "mean_absolute_difference_in_changes_between_members_as_percent_of_their_mean_size": 4.4}, "LC-ωPBE-D3(BJ) against ωB97M-V": {"on_each_member's_sign": {"agree": 3, "disagree": 0}, "on_each_pair's_order": {"agree": 3, "disagree": 0}, "mean_difference": 16.5, "mean_absolute_difference_as_percent_of_the_mean_size": 18.1, "mean_absolute_difference_in_changes_between_members_as_percent_of_their_mean_size": 6.7}, "CCSD(T) against ωB97M-V": {"on_each_member's_sign": {"agree": 3, "disagree": 0}, "on_each_pair's_order": {"agree": 3, "disagree": 0}, "mean_difference": 6.17, "mean_absolute_difference_as_percent_of_the_mean_size": 6.8, "mean_absolute_difference_in_changes_between_members_as_percent_of_their_mean_size": 1.0}, "ωB97M-V in C-PCM against ωB97M-V": {"on_each_member's_sign": {"agree": 3, "disagree": 0}, "on_each_pair's_order": {"agree": 3, "disagree": 0}, "mean_difference": 10.3, "mean_absolute_difference_as_percent_of_the_mean_size": 11.3, "mean_absolute_difference_in_changes_between_members_as_percent_of_their_mean_size": 2.0}}}, {"quantity": "the free energy of the whole reaction with the neutral reagent, between separate molecules with no explicit water at 25 °C, in kJ/mol", "methods_and_checks": ["Each cluster is a free molecule, whose name gives the bond that breaks after a dash, or as atoms 1 and 2 of its SMILES, and one step's rate isn't a film's etch rate. The functionals' values are def2-TZVPD single points by PySCF 2.15.1, in SMD water unless another continuum is named, on B3LYP-D4's structures, which a learned potential proposed, and with B3LYP-D4's vibrations. Any CCSD(T) is Psi4 1.11's DLPNO, with MP2's correction to the basis limit and ωB97M-V's solvation. The separate reactants are the cluster alone, and the etchant with its waters, each at 1 mol/L but for water, which is pure.", "Against eight measured equilibria, ωB97M-V's net reactions are 28 kJ/mol (109%) too favourable for the four in which HF replaces a borate's OH, and 6 (47%) off on average for the rest."], "members": [{"member": "SiH₂(SiH₃)–SiH₃", "ωB97M-V": -490.0, "PBE0-D3(BJ)": -463.2, "r²SCAN-D4": -476.5, "LC-ωPBE-D3(BJ)": -479.0, "CCSD(T)": -498.5, "ωB97M-V in C-PCM": -492.0}, {"member": "SiH(SiH₃)F–SiH₃", "ωB97M-V": -527.6, "PBE0-D3(BJ)": -500.8, "r²SCAN-D4": -515.2, "LC-ωPBE-D3(BJ)": -516.3, "CCSD(T)": -537.2, "ωB97M-V in C-PCM": -529.8}, {"member": "Si(SiH₃)F₂–SiH₃", "ωB97M-V": -549.8, "PBE0-D3(BJ)": -523.6, "r²SCAN-D4": -539.0, "LC-ωPBE-D3(BJ)": -538.9, "CCSD(T)": -560.7, "ωB97M-V in C-PCM": -552.3}], "agreement": {"margin": 4.0, "all methods": {"on_each_member's_sign": {"agree": 3, "disagree": 0}, "on_each_pair's_order": {"agree": 3, "disagree": 0}}, "PBE0-D3(BJ) against ωB97M-V": {"on_each_member's_sign": {"agree": 3, "disagree": 0}, "on_each_pair's_order": {"agree": 3, "disagree": 0}, "mean_difference": 26.6, "mean_absolute_difference_as_percent_of_the_mean_size": 5.1, "mean_absolute_difference_in_changes_between_members_as_percent_of_their_mean_size": 1.0}, "r²SCAN-D4 against ωB97M-V": {"on_each_member's_sign": {"agree": 3, "disagree": 0}, "on_each_pair's_order": {"agree": 3, "disagree": 0}, "mean_difference": 12.2, "mean_absolute_difference_as_percent_of_the_mean_size": 2.3, "mean_absolute_difference_in_changes_between_members_as_percent_of_their_mean_size": 4.5}, "LC-ωPBE-D3(BJ) against ωB97M-V": {"on_each_member's_sign": {"agree": 3, "disagree": 0}, "on_each_pair's_order": {"agree": 3, "disagree": 0}, "mean_difference": 11.1, "mean_absolute_difference_as_percent_of_the_mean_size": 2.1, "mean_absolute_difference_in_changes_between_members_as_percent_of_their_mean_size": 0.7}, "CCSD(T) against ωB97M-V": {"on_each_member's_sign": {"agree": 3, "disagree": 0}, "on_each_pair's_order": {"agree": 3, "disagree": 0}, "mean_difference": -9.67, "mean_absolute_difference_as_percent_of_the_mean_size": 1.9, "mean_absolute_difference_in_changes_between_members_as_percent_of_their_mean_size": 4.0}, "ωB97M-V in C-PCM against ωB97M-V": {"on_each_member's_sign": {"agree": 3, "disagree": 0}, "on_each_pair's_order": {"agree": 3, "disagree": 0}, "mean_difference": -2.23, "mean_absolute_difference_as_percent_of_the_mean_size": 0.4, "mean_absolute_difference_in_changes_between_members_as_percent_of_their_mean_size": 0.8}}}]}